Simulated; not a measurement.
{"pair": "S–Cs", "atomic_numbers": [16, 55], "series": ["Short-range repulsion between S and another atom", "Short-range repulsion between Cs and another atom"], "about": "The energy of two neutral atoms as they're pushed together, over that of the separate atoms in the same method. It sets how an ion scatters and slows in plasma etching, sputtering and implantation. Each value is that of the lowest electronic state found with the nuclei at rest. A real collision can be too fast to stay in that state, and can eject electrons, and in a solid the neighbours change the last few eV.", "method": "All-electron calculations in PySCF, spin-unrestricted, with scalar relativity (spin-free X2C), Gaussian nuclei, density fitting and no spin–orbit coupling. The basis is Dyall's uncontracted all-electron triple-zeta one, to which we added even-tempered diffuse functions, and d and f functions in its gaps. It has no counterpoise correction. Of the functionals, r²SCAN is the main one, and only ωB97M-V has a term for dispersion.", "search": "At each distance r²SCAN searched the spins and the numbers of filled σ, π, δ and φ orbitals, in the like double-zeta basis, with real orbitals and the symmetry C2v. It moved one electron at a time, tried the neighbouring distances' configurations and orbitals, and tried opposite spins on the two atoms. The other methods ranked up to twelve of its configurations within 2 eV of its lowest, in that basis. Its own lowest few and each of theirs were then run in the triple-zeta basis, where each method gives its lowest. They all start from r²SCAN's orbitals, so they can miss a state that it puts higher or lacks, as where Hartree–Fock would part the two spins further, or slide into another of the same symmetry. No solution's stability was tested, so one may be a saddle point, and too high. For each free atom, up to eight within 2 eV were run in every method. A d-block atom was also run from every high-spin filling of its s and d orbitals, and of their hybrids. Under about 100 eV, Hartree–Fock then made a like search of its own for the pair, and gives the lower of its two results. MP2 and CCSD(T) weren't run on that search's states.", "correlated_methods": "CCSD(T) is unrestricted MP2 in the triple-zeta basis, plus the difference between CCSD(T) and MP2 in the double-zeta one, without its highest empty orbitals. For the pair it's the lowest over the configurations that are lowest in r²SCAN, ωB97M-V or MP2. A run with an amplitude over 0.6 has broken down, and isn't counted, for the pair or for an atom. CCSD(T) also needs the same Hartree–Fock determinant in both bases. So under 100 eV it isn't given where a jump in the difference between their MP2 correlation energies suggests otherwise, as at about 0.2% of points. MP2 and CCSD(T) correlate the outer 25 of the 71 electrons, and are given only at distances where a gap still lies between those and the rest. In MP2 tests of four heavy pairs that freeze shallow shells, that raised the repulsion by up to 4% at 20 to 110 eV, and by up to 16% at a few eV.", "formulas": "ZBL, Kr–C and Molière aren't calculations of this pair. They're the general screened Coulomb formulas that simulators of sputtering and implantation use, with the last two on Firsov's screening length, as in SDTrimSP's manual (Mutzke et al., report IPP 2019-02).", "numerical_checks": "A sample of 89 pairs was searched again, about twice as widely. Atoms with open d shells are the hardest to search, and there is one such atom in 39 of those pairs, and two in 14. Of the sample's 1845 distances, the second search was over 0.05 eV lower at 5 (at worst by 0.08 eV, for Mg–La at 2.2 Å, or 4% of its energy of 2.11 eV), and the first at 4 (at worst by 0.12 eV, for Br–Zr at 2 Å, or 7.1% of its energy of -1.67 eV). At 24 test geometries of 12 pairs, a much finer grid, exact integrals on the same density, and dropping fewer nearly dependent functions each moved r²SCAN's repulsion by at most 0.004 eV, and at most 0.7%.", "lab_check": "This sort of pair hasn't been checked against measurements, which we have only for pairs of noble gases. Pairs of noble gases missed our check against 26 curves of 14 pairs, which were fitted to the scattering of fast beams between 1954 and 1974, and mostly come from one review (Leonas, Sov. Phys. Usp. 15, 266 (1973)). At the middles of those curves, from 0.4 to 78 eV, r²SCAN's closest approach is off by a mean 5.4% (the mark was 5%, the signed mean is +3.7% and the worst 13%), CCSD(T)'s by 5.4% and the ZBL formula's by 9.7%. In its changes between pairs, of a mean 0.61 Å, r²SCAN is off by 21% (the mark was a third), with the right sign in 219 of the 222 over 0.1 Å.", "free_atoms_in_r²SCAN": {"S": {"spin": 2, "highest_filled_level_eV": -6.39}, "Cs": {"spin": 1, "highest_filled_level_eV": -2.32}}, "energies_eV": [{"distance_Å": 0.25, "r²SCAN": 9117.3, "LDA": 9095.4, "PBE0": 9114.1, "ωB97M-V": 9119.4, "Hartree–Fock": 9134.7, "ZBL": 9222.6, "Kr–C": 8945.4, "Molière": 8963.7}, {"distance_Å": 0.3, "r²SCAN": 6063.4, "LDA": 6044.3, "PBE0": 6061.2, "ωB97M-V": 6065.6, "Hartree–Fock": 6081.2, "ZBL": 5981.9, "Kr–C": 5830.9, "Molière": 6054.2}, {"distance_Å": 0.35, "r²SCAN": 4094.4, "LDA": 4078.3, "PBE0": 4092.2, "ωB97M-V": 4095.9, "Hartree–Fock": 4108.7, "ZBL": 4049.7, "Kr–C": 3958.3, "Molière": 4279.1}, {"distance_Å": 0.4, "r²SCAN": 2870.8, "LDA": 2856.7, "PBE0": 2869.4, "ωB97M-V": 2872.4, "Hartree–Fock": 2885.8, "MP2": 2880.0, "CCSD(T)": 2880.6, "ZBL": 2834.9, "Kr–C": 2771.7, "Molière": 3122.6}, {"distance_Å": 0.45, "r²SCAN": 2088.1, "LDA": 2075.3, "PBE0": 2087.1, "ωB97M-V": 2089.8, "Hartree–Fock": 2103.3, "MP2": 2097.2, "CCSD(T)": 2098.0, "ZBL": 2038.7, "Kr–C": 1989.9, "Molière": 2331.6}, {"distance_Å": 0.5, "r²SCAN": 1568.0, "LDA": 1556.7, "PBE0": 1567.4, "ωB97M-V": 1569.8, "Hartree–Fock": 1583.1, "MP2": 1576.9, "CCSD(T)": 1577.9, "ZBL": 1498.7, "Kr–C": 1458.4, "Molière": 1770.7}, {"distance_Å": 0.6, "r²SCAN": 928.2, "LDA": 918.7, "PBE0": 927.8, "ωB97M-V": 929.4, "Hartree–Fock": 941.0, "MP2": 935.9, "CCSD(T)": 936.5, "ZBL": 853.0, "Kr–C": 823.4, "Molière": 1058.6}, {"distance_Å": 0.7, "r²SCAN": 561.6, "LDA": 554.9, "PBE0": 561.6, "ωB97M-V": 563.0, "Hartree–Fock": 572.2, "MP2": 567.3, "CCSD(T)": 567.8, "ZBL": 511.6, "Kr–C": 489.7, "Molière": 654.0}, {"distance_Å": 0.8, "r²SCAN": 360.3, "LDA": 355.4, "PBE0": 360.7, "ωB97M-V": 361.7, "Hartree–Fock": 369.2, "MP2": 364.6, "CCSD(T)": 365.1, "ZBL": 318.9, "Kr–C": 302.8, "Molière": 413.2}, {"distance_Å": 0.9, "r²SCAN": 244.3, "LDA": 240.3, "PBE0": 244.4, "ωB97M-V": 245.3, "Hartree–Fock": 251.1, "MP2": 247.0, "CCSD(T)": 247.4, "ZBL": 204.8, "Kr–C": 192.8, "Molière": 265.3}, {"distance_Å": 1.0, "r²SCAN": 168.5, "LDA": 165.0, "PBE0": 168.4, "ωB97M-V": 169.1, "Hartree–Fock": 174.6, "MP2": 170.2, "CCSD(T)": 170.6, "ZBL": 134.9, "Kr–C": 125.6, "Molière": 172.6}, {"distance_Å": 1.1, "r²SCAN": 116.4, "LDA": 113.4, "PBE0": 116.3, "ωB97M-V": 116.9, "Hartree–Fock": 121.9, "MP2": 117.7, "CCSD(T)": 118.2, "ZBL": 90.66, "Kr–C": 83.18, "Molière": 113.4}, {"distance_Å": 1.2, "r²SCAN": 79.75, "LDA": 77.12, "PBE0": 79.63, "ωB97M-V": 80.19, "Hartree–Fock": 84.45, "MP2": 80.75, "CCSD(T)": 81.22, "ZBL": 62.08, "Kr–C": 55.83, "Molière": 75.12}, {"distance_Å": 1.3, "r²SCAN": 53.71, "LDA": 51.29, "PBE0": 53.51, "ωB97M-V": 53.97, "Hartree–Fock": 57.59, "MP2": 54.25, "CCSD(T)": 54.68, "ZBL": 43.23, "Kr–C": 37.86, "Molière": 50.12}, {"distance_Å": 1.4, "r²SCAN": 35.61, "LDA": 33.56, "PBE0": 35.47, "ωB97M-V": 35.85, "Hartree–Fock": 39.13, "MP2": 36.1, "CCSD(T)": 36.49, "ZBL": 30.56, "Kr–C": 25.89, "Molière": 33.64}, {"distance_Å": 1.5, "r²SCAN": 23.44, "LDA": 21.69, "PBE0": 23.35, "ωB97M-V": 23.65, "Hartree–Fock": 26.68, "MP2": 23.89, "CCSD(T)": 24.26, "ZBL": 21.91, "Kr–C": 17.83, "Molière": 22.69}, {"distance_Å": 1.6, "r²SCAN": 15.3, "LDA": 13.8, "PBE0": 15.23, "ωB97M-V": 15.47, "Hartree–Fock": 18.37, "MP2": 15.72, "CCSD(T)": 16.07, "ZBL": 15.91, "Kr–C": 12.34, "Molière": 15.38}, {"distance_Å": 1.8, "r²SCAN": 5.806, "LDA": 4.743, "PBE0": 5.858, "ωB97M-V": 6.034, "Hartree–Fock": 8.662, "MP2": 6.385, "CCSD(T)": 6.638, "ZBL": 8.689, "Kr–C": 5.995, "Molière": 7.14}, {"distance_Å": 2.0, "r²SCAN": 1.207, "LDA": 0.35, "PBE0": 1.297, "ωB97M-V": 1.44, "Hartree–Fock": 3.792, "MP2": 1.75, "CCSD(T)": 1.961, "ZBL": 4.934, "Kr–C": 2.952, "Molière": 3.357}, {"distance_Å": 2.2, "r²SCAN": -1.078, "LDA": -1.775, "PBE0": -0.979, "ωB97M-V": -0.916, "Hartree–Fock": 1.116, "MP2": -0.603, "CCSD(T)": -0.449, "ZBL": 2.892, "Kr–C": 1.47, "Molière": 1.594}, {"distance_Å": 2.4, "r²SCAN": -2.215, "LDA": -2.759, "PBE0": -2.101, "ωB97M-V": -2.125, "Hartree–Fock": -0.381, "MP2": -1.799, "CCSD(T)": -1.693, "ZBL": 1.738, "Kr–C": 0.738, "Molière": 0.763}], "closest_approach": {"about": "The turning point of a head-on collision with that energy in the centre-of-mass frame, by interpolating each method's energies.", "values": [{"energy_eV": 1, "distance_Å": {"r²SCAN": 2.014, "LDA": 1.959, "PBE0": 2.02, "ωB97M-V": 2.029, "Hartree–Fock": 2.211, "MP2": 2.051, "CCSD(T)": 2.065, "ZBL": 2.626, "Kr–C": 2.311, "Molière": 2.326}, "formulas'_errors_in_%_of_r²SCAN's_distance": {"ZBL": 30.4, "Kr–C": 14.8, "Molière": 15.5}, "of_the_methods_but_Hartree–Fock": {"spread_in_%_of_r²SCAN's_distance": 5.2, "against_ZBL": "all stop the atoms closer together"}}, {"energy_eV": 3, "distance_Å": {"r²SCAN": 1.904, "LDA": 1.863, "PBE0": 1.908, "ωB97M-V": 1.916, "Hartree–Fock": 2.049, "MP2": 1.931, "CCSD(T)": 1.942, "ZBL": 2.186, "Kr–C": 1.995, "Molière": 2.03}, "formulas'_errors_in_%_of_r²SCAN's_distance": {"ZBL": 14.8, "Kr–C": 4.8, "Molière": 6.6}, "of_the_methods_but_Hartree–Fock": {"spread_in_%_of_r²SCAN's_distance": 4.2, "against_ZBL": "all stop the atoms closer together"}}, {"energy_eV": 10, "distance_Å": {"r²SCAN": 1.693, "LDA": 1.667, "PBE0": 1.693, "ωB97M-V": 1.697, "Hartree–Fock": 1.763, "MP2": 1.704, "CCSD(T)": 1.711, "ZBL": 1.752, "Kr–C": 1.658, "Molière": 1.712}, "formulas'_errors_in_%_of_r²SCAN's_distance": {"ZBL": 3.5, "Kr–C": -2.1, "Molière": 1.1}, "of_the_methods_but_Hartree–Fock": {"spread_in_%_of_r²SCAN's_distance": 2.6, "against_ZBL": "all stop the atoms closer together"}}, {"energy_eV": 30, "distance_Å": {"r²SCAN": 1.441, "LDA": 1.426, "PBE0": 1.44, "ωB97M-V": 1.443, "Hartree–Fock": 1.469, "MP2": 1.445, "CCSD(T)": 1.448, "ZBL": 1.405, "Kr–C": 1.361, "Molière": 1.429}, "formulas'_errors_in_%_of_r²SCAN's_distance": {"ZBL": -2.5, "Kr–C": -5.6, "Molière": -0.9}, "of_the_methods_but_Hartree–Fock": {"spread_in_%_of_r²SCAN's_distance": 1.5, "against_ZBL": "all stop the atoms farther apart"}}, {"energy_eV": 100, "distance_Å": {"r²SCAN": 1.141, "LDA": 1.133, "PBE0": 1.14, "ωB97M-V": 1.142, "Hartree–Fock": 1.154, "MP2": 1.144, "CCSD(T)": 1.145, "ZBL": 1.075, "Kr–C": 1.055, "Molière": 1.13}, "formulas'_errors_in_%_of_r²SCAN's_distance": {"ZBL": -5.8, "Kr–C": -7.5, "Molière": -0.9}, "of_the_methods_but_Hartree–Fock": {"spread_in_%_of_r²SCAN's_distance": 1.1, "against_ZBL": "all stop the atoms farther apart"}}, {"energy_eV": 300, "distance_Å": {"r²SCAN": 0.846, "LDA": 0.842, "PBE0": 0.846, "ωB97M-V": 0.847, "Hartree–Fock": 0.853, "MP2": 0.849, "CCSD(T)": 0.849, "ZBL": 0.813, "Kr–C": 0.802, "Molière": 0.872}, "formulas'_errors_in_%_of_r²SCAN's_distance": {"ZBL": -3.9, "Kr–C": -5.2, "Molière": 3.1}, "of_the_methods_but_Hartree–Fock": {"spread_in_%_of_r²SCAN's_distance": 0.9, "against_ZBL": "all stop the atoms farther apart"}}, {"energy_eV": 1000, "distance_Å": {"r²SCAN": 0.585, "LDA": 0.583, "PBE0": 0.585, "ωB97M-V": 0.586, "Hartree–Fock": 0.588, "MP2": 0.587, "CCSD(T)": 0.587, "ZBL": 0.571, "Kr–C": 0.565, "Molière": 0.612}, "formulas'_errors_in_%_of_r²SCAN's_distance": {"ZBL": -2.5, "Kr–C": -3.5, "Molière": 4.5}, "of_the_methods_but_Hartree–Fock": {"spread_in_%_of_r²SCAN's_distance": 0.6, "against_ZBL": "all stop the atoms farther apart"}}, {"energy_eV": 3000, "distance_Å": {"r²SCAN": 0.3935, "LDA": 0.3928, "PBE0": 0.3934, "ωB97M-V": 0.3936, "Hartree–Fock": 0.3942, "ZBL": 0.3918, "Kr–C": 0.3886, "Molière": 0.4067}, "formulas'_errors_in_%_of_r²SCAN's_distance": {"ZBL": -0.4, "Kr–C": -1.3, "Molière": 3.3}, "of_the_methods_but_Hartree–Fock": {"spread_in_%_of_r²SCAN's_distance": 0.2, "against_ZBL": "all stop the atoms farther apart"}}]}, "momentum_transfer_cross_section": {"about": "The classical scattering integral of 1 − cos θ over the impact area, at that energy in the centre-of-mass frame, by our own quadrature. A calculated curve counts only where it's positive, so the pair's attraction is left out. The nuclear stopping is the energy that the moving atom loses to one at rest, integrated over the impact area, and so is that area times half its loss in a head-on collision. It's for the elements' mean masses, and leaves out electronic stopping.", "values": [{"energy_eV": 100, "area_Å²": {"r²SCAN": 4.8, "LDA": 4.73, "PBE0": 4.8, "ωB97M-V": 4.81, "Hartree–Fock": 4.91, "MP2": 4.82, "CCSD(T)": 4.83, "ZBL": 4.28, "Kr–C": 4.1, "Molière": 4.64}, "formulas'_errors_in_%_of_r²SCAN's_area": {"ZBL": -11.0, "Kr–C": -14.6, "Molière": -3.4}, "nuclear_stopping": {"S on Cs": {"energy_in_the_laboratory_eV": 124, "eV_Å²": {"r²SCAN": 187.0, "ZBL": 166.0}}, "Cs on S": {"energy_in_the_laboratory_eV": 515, "eV_Å²": {"r²SCAN": 774.0, "ZBL": 689.0}}}}, {"energy_eV": 300, "area_Å²": {"r²SCAN": 2.83, "LDA": 2.8, "PBE0": 2.83, "ωB97M-V": 2.83, "Hartree–Fock": 2.87, "MP2": 2.84, "CCSD(T)": 2.85, "ZBL": 2.52, "Kr–C": 2.45, "Molière": 2.87}, "formulas'_errors_in_%_of_r²SCAN's_area": {"ZBL": -10.8, "Kr–C": -13.4, "Molière": 1.5}, "nuclear_stopping": {"S on Cs": {"energy_in_the_laboratory_eV": 372, "eV_Å²": {"r²SCAN": 330.0, "ZBL": 294.0}}, "Cs on S": {"energy_in_the_laboratory_eV": 1544, "eV_Å²": {"r²SCAN": 1370.0, "ZBL": 1220.0}}}}, {"energy_eV": 1000, "area_Å²": {"r²SCAN": 1.38, "LDA": 1.37, "PBE0": 1.38, "ωB97M-V": 1.38, "Hartree–Fock": 1.39, "MP2": 1.39, "CCSD(T)": 1.39, "ZBL": 1.29, "Kr–C": 1.27, "Molière": 1.5}, "formulas'_errors_in_%_of_r²SCAN's_area": {"ZBL": -6.1, "Kr–C": -8.1, "Molière": 8.9}, "nuclear_stopping": {"S on Cs": {"energy_in_the_laboratory_eV": 1241, "eV_Å²": {"r²SCAN": 536.0, "ZBL": 503.0}}, "Cs on S": {"energy_in_the_laboratory_eV": 5146, "eV_Å²": {"r²SCAN": 2220.0, "ZBL": 2090.0}}}}, {"energy_eV": 3000, "area_Å²": {"r²SCAN": 0.657, "LDA": 0.654, "PBE0": 0.657, "ωB97M-V": 0.657, "Hartree–Fock": 0.661, "ZBL": 0.64, "Kr–C": 0.629, "Molière": 0.716}, "formulas'_errors_in_%_of_r²SCAN's_area": {"ZBL": -2.6, "Kr–C": -4.2, "Molière": 9.1}, "nuclear_stopping": {"S on Cs": {"energy_in_the_laboratory_eV": 3724, "eV_Å²": {"r²SCAN": 766.0, "ZBL": 746.0}}, "Cs on S": {"energy_in_the_laboratory_eV": 15437, "eV_Å²": {"r²SCAN": 3170.0, "ZBL": 3090.0}}}}]}, "electronic_states": {"about": "In r²SCAN. The screening is the energy as a share of the bare nuclei's repulsion. The spin is the excess of electrons with one spin over those with the other, or 2S. Where S² is well over S(S + 1), the determinant mixes several spin states, and its spin needn't be the true ground state's. Other methods' spins are given where their lowest configuration's differs. A dipole is positive if the second atom's end is. The next configuration's energy is over the lowest's, and is given only where one that was run lies within 1 eV. It has to differ in its numbers of σ, π, δ or φ electrons, or of doubly filled orbitals.", "values": [{"distance_Å": 0.25, "screening": 0.18, "electrons": "27 σ, 30 π, 12 δ, 2 φ", "spin": 3, "S²": 4.75, "highest_filled_level_eV": -3.62, "dipole_D": -0.01, "spin_in_other_methods": {"LDA": 5, "PBE0": 5, "ωB97M-V": 5, "Hartree–Fock": 5}, "next_configuration_eV": 0.55, "starts_tried": 25}, {"distance_Å": 0.3, "screening": 0.144, "electrons": "27 σ, 31 π, 12 δ, 1 φ", "spin": 1, "S²": 2.15, "highest_filled_level_eV": -3.34, "dipole_D": -1.11, "next_configuration_eV": 0.21, "starts_tried": 25}, {"distance_Å": 0.35, "screening": 0.113, "electrons": "29 σ, 30 π, 12 δ", "spin": 3, "S²": 3.75, "highest_filled_level_eV": -3.19, "dipole_D": 1.27, "spin_in_other_methods": {"LDA": 1, "PBE0": 1, "ωB97M-V": 1}, "next_configuration_eV": 0.0, "starts_tried": 20}, {"distance_Å": 0.4, "screening": 0.0906, "electrons": "28 σ, 31 π, 12 δ", "spin": 1, "S²": 0.76, "highest_filled_level_eV": -2.85, "dipole_D": -4.45, "spin_in_other_methods": {"Hartree–Fock": 3}, "next_configuration_eV": 0.51, "starts_tried": 15}, {"distance_Å": 0.45, "screening": 0.0742, "electrons": "28 σ, 31 π, 12 δ", "spin": 1, "S²": 0.76, "highest_filled_level_eV": -2.85, "dipole_D": -4.32, "spin_in_other_methods": {"Hartree–Fock": 3, "MP2": 3}, "next_configuration_eV": 0.12, "starts_tried": 16}, {"distance_Å": 0.5, "screening": 0.0619, "electrons": "29 σ, 30 π, 12 δ", "spin": 3, "S²": 3.76, "highest_filled_level_eV": -3.99, "dipole_D": -3.04, "starts_tried": 13}, {"distance_Å": 0.6, "screening": 0.0439, "electrons": "30 σ, 29 π, 12 δ", "spin": 1, "S²": 0.76, "highest_filled_level_eV": -2.74, "dipole_D": 1.7, "spin_in_other_methods": {"Hartree–Fock": 3, "MP2": 3, "CCSD(T)": 3}, "next_configuration_eV": 0.06, "starts_tried": 17}, {"distance_Å": 0.7, "screening": 0.031, "electrons": "30 σ, 30 π, 11 δ", "spin": 3, "S²": 3.76, "highest_filled_level_eV": -4.07, "dipole_D": 1.97, "starts_tried": 17}, {"distance_Å": 0.8, "screening": 0.0227, "electrons": "30 σ, 30 π, 11 δ", "spin": 3, "S²": 3.76, "highest_filled_level_eV": -3.44, "dipole_D": 3.17, "starts_tried": 19}, {"distance_Å": 0.9, "screening": 0.0173, "electrons": "30 σ, 31 π, 10 δ", "spin": 3, "S²": 3.76, "highest_filled_level_eV": -3.42, "dipole_D": 2.48, "next_configuration_eV": 0.98, "starts_tried": 19}, {"distance_Å": 1.0, "screening": 0.0133, "electrons": "30 σ, 32 π, 9 δ", "spin": 1, "S²": 0.75, "highest_filled_level_eV": -3.38, "dipole_D": 1.31, "starts_tried": 15}, {"distance_Å": 1.1, "screening": 0.0101, "electrons": "30 σ, 32 π, 9 δ", "spin": 1, "S²": 0.75, "highest_filled_level_eV": -2.26, "dipole_D": 1.01, "starts_tried": 8}, {"distance_Å": 1.2, "screening": 0.00755, "electrons": "30 σ, 32 π, 9 δ", "spin": 1, "S²": 0.75, "highest_filled_level_eV": -1.66, "dipole_D": 1.01, "next_configuration_eV": 0.37, "starts_tried": 8}, {"distance_Å": 1.3, "screening": 0.00551, "electrons": "31 σ, 32 π, 8 δ", "spin": 1, "S²": 0.75, "highest_filled_level_eV": -2.33, "dipole_D": 0.84, "next_configuration_eV": 0.32, "starts_tried": 8}, {"distance_Å": 1.4, "screening": 0.00393, "electrons": "31 σ, 32 π, 8 δ", "spin": 1, "S²": 0.75, "highest_filled_level_eV": -2.31, "dipole_D": 1.44, "starts_tried": 8}, {"distance_Å": 1.5, "screening": 0.00278, "electrons": "31 σ, 32 π, 8 δ", "spin": 1, "S²": 0.75, "highest_filled_level_eV": -2.28, "dipole_D": 1.98, "starts_tried": 8}, {"distance_Å": 1.6, "screening": 0.00193, "electrons": "31 σ, 32 π, 8 δ", "spin": 1, "S²": 0.75, "highest_filled_level_eV": -2.18, "dipole_D": 2.05, "starts_tried": 8}, {"distance_Å": 1.8, "screening": 0.000825, "electrons": "31 σ, 32 π, 8 δ", "spin": 1, "S²": 0.75, "highest_filled_level_eV": -2.62, "dipole_D": 1.88, "starts_tried": 8}, {"distance_Å": 2.0, "screening": 0.000191, "electrons": "31 σ, 32 π, 8 δ", "spin": 1, "S²": 0.76, "highest_filled_level_eV": -3.53, "dipole_D": 4.0, "starts_tried": 7}, {"distance_Å": 2.2, "screening": -0.000187, "electrons": "31 σ, 32 π, 8 δ", "spin": 1, "S²": 0.76, "highest_filled_level_eV": -4.38, "dipole_D": 5.65, "starts_tried": 6}, {"distance_Å": 2.4, "screening": -0.00042, "electrons": "31 σ, 32 π, 8 δ", "spin": 1, "S²": 0.76, "highest_filled_level_eV": -4.63, "dipole_D": 6.97, "next_configuration_eV": 0.96, "starts_tried": 6}]}, "convergence_with_the_basis": [{"distance_Å": 0.4, "r²SCAN_eV": {"double_zeta": 2902.5, "triple_zeta": 2870.8, "quadruple_zeta": 2864.0}, "triple_over_quadruple_in_%": 0.2}, {"distance_Å": 0.9, "r²SCAN_eV": {"double_zeta": 248.9, "triple_zeta": 244.3, "quadruple_zeta": 243.7}, "triple_over_quadruple_in_%": 0.3}, {"distance_Å": 1.4, "r²SCAN_eV": {"double_zeta": 36.07, "triple_zeta": 35.61, "quadruple_zeta": 35.52}, "triple_over_quadruple_in_%": 0.3}, {"distance_Å": 1.8, "r²SCAN_eV": {"double_zeta": 5.981, "triple_zeta": 5.806, "quadruple_zeta": 5.756}, "triple_over_quadruple_in_%": 0.9}], "against_VASP": {"about": "How close VASP's PAW files can come. These are other runs than those above: r²SCAN without spin and with Fermi smearing of 0.3 eV, for the pair and its atoms, so that both codes treat spin and occupations alike. The values are free energies. VASP had its PBE-made files, a cubic box of 11 Å and the stated cutoff. Its error is against PySCF with all electrons, and includes those of its frozen cores, its overlapping spheres, its cutoff and its box, and that of PySCF's basis. The box's reached 3.5% in tests with Cs, at 3 eV. VASP's error is given as a percentage only where the all-electron repulsion is over 3 eV. A null is a run that didn't converge or finish, as VASP's may not where its spheres overlap far.", "values": [{"distance_Å": 0.9, "all_electrons_eV": 244.2, "VASP_eV": {"S and Cs_sv at 400 eV": 257.7, "S_h and Cs_sv_GW at 900 eV": 221.0}, "error_in_%": {"S and Cs_sv at 400 eV": 5.5, "S_h and Cs_sv_GW at 900 eV": -9.5}}, {"distance_Å": 1.0, "all_electrons_eV": 168.1, "VASP_eV": {"S and Cs_sv at 400 eV": 183.3, "S_h and Cs_sv_GW at 900 eV": 166.2}, "error_in_%": {"S and Cs_sv at 400 eV": 9.1, "S_h and Cs_sv_GW at 900 eV": -1.1}}, {"distance_Å": 1.1, "all_electrons_eV": 116.0, "VASP_eV": {"S and Cs_sv at 400 eV": 127.1, "S_h and Cs_sv_GW at 900 eV": 118.9}, "error_in_%": {"S and Cs_sv at 400 eV": 9.6, "S_h and Cs_sv_GW at 900 eV": 2.5}}, {"distance_Å": 1.2, "all_electrons_eV": 79.2, "VASP_eV": {"S and Cs_sv at 400 eV": 86.38, "S_h and Cs_sv_GW at 900 eV": 82.15}, "error_in_%": {"S and Cs_sv at 400 eV": 9.1, "S_h and Cs_sv_GW at 900 eV": 3.7}}, {"distance_Å": 1.3, "all_electrons_eV": 53.2, "VASP_eV": {"S and Cs_sv at 400 eV": 57.79, "S_h and Cs_sv_GW at 900 eV": 55.62}, "error_in_%": {"S and Cs_sv at 400 eV": 8.6, "S_h and Cs_sv_GW at 900 eV": 4.6}}, {"distance_Å": 1.4, "all_electrons_eV": 35.22, "VASP_eV": {"S and Cs_sv at 400 eV": 38.19, "S_h and Cs_sv_GW at 900 eV": 37.01}, "error_in_%": {"S and Cs_sv at 400 eV": 8.4, "S_h and Cs_sv_GW at 900 eV": 5.1}}, {"distance_Å": 1.5, "all_electrons_eV": 23.08, "VASP_eV": {"S and Cs_sv at 400 eV": 25.03, "S_h and Cs_sv_GW at 900 eV": 24.21}, "error_in_%": {"S and Cs_sv at 400 eV": 8.4, "S_h and Cs_sv_GW at 900 eV": 4.9}}, {"distance_Å": 1.6, "all_electrons_eV": 14.93, "VASP_eV": {"S and Cs_sv at 400 eV": 16.26, "S_h and Cs_sv_GW at 900 eV": 15.56}, "error_in_%": {"S and Cs_sv at 400 eV": 8.9, "S_h and Cs_sv_GW at 900 eV": 4.2}}, {"distance_Å": 1.8, "all_electrons_eV": 5.539, "VASP_eV": {"S and Cs_sv at 400 eV": 6.261, "S_h and Cs_sv_GW at 900 eV": 5.697}, "error_in_%": {"S and Cs_sv at 400 eV": 13.0, "S_h and Cs_sv_GW at 900 eV": 2.8}}, {"distance_Å": 2.0, "all_electrons_eV": 0.984, "VASP_eV": {"S and Cs_sv at 400 eV": 1.394, "S_h and Cs_sv_GW at 900 eV": 1.056}}, {"distance_Å": 2.2, "all_electrons_eV": -1.242, "VASP_eV": {"S and Cs_sv at 400 eV": -0.986, "S_h and Cs_sv_GW at 900 eV": -1.155}}]}, "run_times": ["a free atom's levels in PySCF, in r²SCAN and then Hartree–Fock, to choose its frozen core, 2 runs (1 atoms): 3 to 6 s each on 16 vCPUs (AMD EPYC).", "all-electron runs of a free atom in PySCF: a search of its configurations in r²SCAN, and then LDA, PBE0, ωB97M-V, Hartree–Fock, MP2 and CCSD(T), 2 runs (1 atoms): 8 to 116 s each on 16 vCPUs (AMD EPYC, Intel Xeon).", "all-electron runs of the pair at each distance in PySCF: a search of its configurations in r²SCAN, and then LDA, PBE0, ωB97M-V, Hartree–Fock, MP2 and CCSD(T) (2 atoms): 2,207 s on 32 vCPUs (AMD EPYC).", "a search of the pair's configurations, in all-electron Hartree–Fock in PySCF (2 atoms): 862 s on 16 vCPUs (Intel Xeon).", "all-electron r²SCAN single points without spin in PySCF, of the pair and its atoms (2 atoms): 86 s on 16 vCPUs (Intel Xeon)."]}